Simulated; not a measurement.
{"formula": "C4H6N2O4", "space_group": "P-1", "property": "refractive index and optical absorption", "method": {"name": "r²SCAN+rVV10 by independent particles, moved to HSE06's gap, without excitons, local fields, phonons or spin–orbit coupling", "program": "dft", "known_error": "In our tests on three crystals of molecules or rare-gas atoms the refractive index was 6 to 9% too high, partly because their relaxed cells are denser than the measured ones."}, "notes": ["Local fields, which are strong in a molecule or a molecular ion, would lower the index most along its bonds, and can halve the birefringence, though they hardly changed a carbonate's.", "The onsets rest on HSE06's gap, which is too narrow in such crystals, and leave out excitons, which lower a real edge and so take back much of that error, or reverse it. In our two tests, that gap lay 0.3 and 0.4 eV above the measured edge of absorption.", "Coordinates of k are in the reciprocal axes of the conventional cell.", "The remaining notes are on the crystal's structure and ground state.", "In a crystal of molecules, the gap in r²SCAN+rVV10 was typically 35 to 45% narrower than by G₀W₀ in our tests."], "values": {"refractive_index_at_long_wavelengths": 1.64, "electronic_permittivity": 2.69, "refractive_index_at_589_nm": 1.66, "refractive_index_at_589_nm_by_polarisation": {"at 42° from c": 1.46, "at 21° from b": 1.68, "at 49° from c": 1.83}, "birefringence_at_long_wavelengths": 0.352, "birefringence_at_589_nm": 0.375, "abbe_number": 43, "onset_of_direct_absorption_at_1_per_μm_eV": 4.92, "onset_above_band_gap_eV": 0.25, "onset_of_direct_absorption_at_10_per_μm_eV": 5.43, "direct_absorption_at_589_nm_per_μm": 0, "efficiency_of_an_ideal_solar_cell_0.5_μm_thick_by_direct_absorption_percent": 0.0}, "structure": {"cell": {"a": 5.39, "b": 7, "c": 8.093, "alpha": 69.3, "beta": 87.58, "gamma": 73.84}, "sites": [["C", "2i", 0.0056, 0.3929, 0.249], ["C", "2i", 0.092, 0.5955, 0.2068], ["C", "2i", 0.3358, 0.7574, 0.5885], ["C", "2i", 0.382, 0.783, 0.0648], ["H", "2i", 0.0926, 0.9446, 0.7027], ["H", "2i", 0.2275, 0.9203, 0.9868], ["H", "2i", 0.268, 0.4776, 0.6064], ["H", "2i", 0.3402, 0.0472, 0.5906], ["H", "2i", 0.4313, 0.8045, 0.185], ["H", "2i", 0.4517, 0.2443, 0.0131], ["O", "2i", 0.0218, 0.2615, 0.7431], ["O", "2i", 0.1099, 0.2537, 0.1905], ["O", "2i", 0.2954, 0.5927, 0.1115], ["O", "2i", 0.4734, 0.277, 0.4996], ["N", "2i", 0.1986, 0.6047, 0.6466], ["N", "2i", 0.252, 0.928, 0.6328]], "relaxed_in": "r²SCAN+rVV10", "starting_structure": "a measured one from the Crystallography Open Database"}, "ground_state": {"method": "r²SCAN+rVV10", "program": "dft", "energy_above_hull_meV_per_atom": 151, "magnetic_order": "none"}, "notes_on_the_results": {"notes": ["Every transition is moved up by 1.34 eV, which makes the least direct gap 4.80 eV, as in HSE06. The band gap in HSE06 is 4.67 eV, and without phonons nothing is absorbed between the two.", "The transition across r²SCAN+rVV10's least direct gap, at the zone-boundary point k = (0.5, 0.5, 0.5), is weak: its Kane energy 2|p|²/m is 0.03 eV, as a mean over polarisations. The first transition at that point whose mean Kane energy is 1 eV or more lies 1.15 eV higher.", "Some polarisation reaches 1 per μm at 4.83 eV, and at 5.10 eV all of them do, a spread of 0.27 eV. The first polarisation lies at 44° from c and the last at 20° from b, 63° apart.", "Up to 12 eV, the mean ε₂, smoothed by 0.1 eV, has peaks of 2.1 at 6.0 eV, 1.6 at 6.6 eV, 3.2 at 8.3 eV and 1.8 at 10.3 eV.", "The remaining notes are on the crystal's structure and ground state.", "Its volume ends 6% smaller than in the measured structure from which it began. The calculation leaves out thermal and zero-point expansion."]}, "run_times": {"this_property": ["HSE06 single point with band energies (32 atoms, 24 k-points, bands at 6 k-points): 18 s on 16 vCPUs (AMD EPYC).", "r²SCAN+rVV10 single point with independent-particle optics (32 atoms, 72 k-points, 36-point k-mesh for the optics, 128 bands, k·p interpolation between the k-points): 21 s on 16 vCPUs (AMD EPYC).", "r²SCAN+rVV10 single point with independent-particle optics (32 atoms, 72 k-points, 1 k-point for the optics, 44 empty bands): 21 s on 16 vCPUs (AMD EPYC).", "Together these used 16 vCPU-minutes."]}}